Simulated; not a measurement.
{"formula": "C16H8F3I3N2", "space_group": "Pc", "property": "relaxed structure and formation energy", "method": {"name": "r²SCAN+rVV10", "program": "dft", "known_error": "On molecular and organic crystals with hydrogen in our tests, none with a Hubbard U, it put 14 formation energies 0.1 eV per atom below their measured enthalpies, and made volumes 5% too small, on average. Its competing phases and elements may have used any of our builds. Put on one zero, their energies agreed within 0.13 meV per atom in nine of ten, but about one magnetic run in fifty ended in another state."}, "notes": ["The values with spin–orbit coupling rest on a further run, with no atom moved. All the others leave it out.", "The hull is built from a list of measured and predicted phases of these elements, in the same method. Most of those were relaxed by a learned potential and then loosely by DFT, which in a few left the potential's cell as it was.", "The formation energy leaves out zero-point energy, which matters with so much hydrogen.", "The cohesive energy is relative to free atoms, and not to free molecules.", "An organic compound can lie far above the hull and still keep, since its bonds change only over high barriers.", "The groups are judged by their atoms' distances, and leave out bonds to metals.", "A label such as C1 counts that element's sites, in the structure's order.", "The formation energy is relative to graphite, H₂ molecules, N₂ molecules, solid I₂ and F₂ molecules.", "Our list of phases has no other structure of this formula, so none was compared.", "In a crystal of molecules, the gap in r²SCAN+rVV10 was typically 35 to 45% narrower than by G₀W₀ in our tests."], "structure": {"cell": {"a": 4.036, "b": 8.908, "c": 23.957, "beta": 96.66}, "sites": [["C", "2a", 0, 0.0492, 0], ["C", "2a", -0.0035, 0.0733, 0.9423], ["C", "2a", 0.028, 0.3863, 0.269], ["C", "2a", 0.0742, 0.2285, 0.4977], ["C", "2a", 0.1254, 0.0923, 0.5261], ["C", "2a", 0.1701, 0.0834, 0.2665], ["C", "2a", 0.193, 0.3597, 0.524], ["C", "2a", 0.2341, 0.3257, 0.3138], ["C", "2a", 0.2988, 0.0958, 0.5801], ["C", "2a", 0.3007, 0.1734, 0.3112], ["C", "2a", 0.4134, 0.2322, 0.6024], ["C", "2a", 0.7547, 0.2934, 0.005], ["C", "2a", 0.8782, 0.1638, 0.0318], ["C", "2a", 0.8726, 0.2075, 0.9194], ["C", "2a", 0.8916, 0.3034, 0.223], ["C", "2a", 0.9674, 0.1516, 0.2228], ["H", "2a", 0.095, -0.0099, 0.9157], ["H", "2a", 0.1516, 0.4665, 0.5025], ["H", "2a", 0.3496, -0.0063, 0.6041], ["H", "2a", 0.5541, 0.2373, 0.6439], ["H", "2a", 0.6554, 0.3832, 0.0288], ["H", "2a", 0.8726, 0.1519, 0.0767], ["H", "2a", 0.8701, 0.2297, 0.8747], ["H", "2a", 0.9372, 0.234, 0.456], ["N", "2a", 0.3605, 0.3629, 0.5754], ["N", "2a", 0.7516, 0.3159, 0.9498], ["I", "2a", 0.2796, 0.1443, 0.7654], ["I", "2a", 0.4551, 0.4657, 0.3785], ["I", "2a", 0.6249, 0.4164, 0.1551], ["F", "2a", 0.5023, 0.1104, 0.3532], ["F", "2a", 0.8455, 0.068, 0.1786], ["F", "2a", 0.9634, 0.4664, 0.7696]], "relaxed_in": "r²SCAN+rVV10", "before_relaxation": {"source": "a measured one from the Crystallography Open Database", "space_group": "Pc", "cell": {"a": 4.114, "b": 9.071, "c": 24.338, "beta": 98.11}, "sites": [["C", "2a", 0, 0.0505, 0], ["C", "2a", 0.0034, 0.0781, 0.9454], ["C", "2a", 0.0518, 0.3905, 0.2668], ["C", "2a", 0.0757, 0.2206, 0.4987], ["C", "2a", 0.1188, 0.0911, 0.5258], ["C", "2a", 0.1517, 0.0926, 0.2677], ["C", "2a", 0.1859, 0.3523, 0.5229], ["C", "2a", 0.2498, 0.3306, 0.3118], ["C", "2a", 0.2707, 0.0968, 0.5787], ["C", "2a", 0.292, 0.1801, 0.311], ["C", "2a", 0.3742, 0.2342, 0.6032], ["C", "2a", 0.7637, 0.2927, 0.0057], ["C", "2a", 0.8811, 0.1628, 0.0301], ["C", "2a", 0.8944, 0.2109, 0.9224], ["C", "2a", 0.9034, 0.3099, 0.2234], ["C", "2a", 0.9602, 0.1603, 0.2242], ["H", "2a", 0.0805, 0.0063, 0.9232], ["H", "2a", 0.1538, 0.4385, 0.5021], ["H", "2a", 0.3079, 0.0103, 0.5992], ["H", "2a", 0.4703, 0.2358, 0.6401], ["H", "2a", 0.6817, 0.3645, 0.0273], ["H", "2a", 0.8796, 0.1501, 0.068], ["H", "2a", 0.9092, 0.2284, 0.8851], ["H", "2a", 0.9677, 0.2212, 0.4624], ["N", "2a", 0.3383, 0.3603, 0.5753], ["N", "2a", 0.7653, 0.3176, 0.9523], ["I", "2a", 0.2316, 0.1339, 0.7677], ["I", "2a", 0.4736, 0.4636, 0.3768], ["I", "2a", 0.6278, 0.419, 0.1558], ["F", "2a", 0.4864, 0.1155, 0.3534], ["F", "2a", 0.8176, 0.0779, 0.1816], ["F", "2a", 0.9977, 0.4627, 0.7669]]}}, "values": {"formation_energy_eV_per_atom": -0.091, "energy_above_hull_meV_per_atom": 365, "cohesive_energy_eV_per_atom": 5.05, "band_gap_eV": 2.78, "gap_is_direct": false, "least_direct_gap_eV": 2.85, "density_g_per_cm3": 2.59, "volume_Å3_per_atom": 13.37, "magnetic_order": "none", "formation_energy_with_spin_orbit_eV_per_atom": -0.09, "band_gap_with_spin_orbit_eV": 2.72, "least_direct_gap_with_spin_orbit_eV": 2.79, "covalent_groups_of_non_metals_per_formula_unit": {"C10H8N2": 1, "C6F3I3": 1}, "dimensions_of_bonding": 0, "is_polar": true, "nearest_neighbours_Å": {"C–H": 1.08, "C–N": 1.33, "C–F": 1.34, "C–C": 1.39, "C–I": 2.08}, "neighbours": {"C1 and C5": "3 C at 1.40 to 1.47 Å", "C2, C4, C9 and C13": "1 H at 1.08 Å and 2 C at 1.39 to 1.40 Å (C–C–C 119°)", "C3, C10 and C16": "1 F at 1.34 Å and 2 C at 1.39 Å", "C6, C8 and C15": "2 C at 1.39 Å (117 to 118° apart) and 1 I at 2.08 to 2.11 Å", "C7, C11, C12 and C14": "1 H at 1.09 Å, 1 N at 1.33 to 1.34 Å and 1 C at 1.39 Å (N–C–C 123°)", "H1, H2, H3, H4, H5, H6, H7 and H8": "1 C at 1.08 to 1.09 Å", "N1 and N2": "2 C at 1.33 to 1.34 Å (118° apart)", "I1, I2 and I3": "1 C at 2.08 to 2.11 Å", "F1, F2 and F3": "1 C at 1.34 Å"}, "lowest_mixture_of_other_formulas": [{"formula": "C", "share_of_atoms": 0.5}, {"formula": "NH4HF2", "space_group": "Pmna", "share_of_atoms": 0.375, "formation_energy_eV_per_atom": -1.183, "structure_is_from": "the Materials Project"}, {"formula": "I2", "share_of_atoms": 0.082}, {"formula": "NH4I3", "space_group": "Pnma", "share_of_atoms": 0.031, "formation_energy_eV_per_atom": -0.387, "structure_is_from": "the Materials Project"}, {"formula": "N2", "space_group": "P4_2/mnm", "share_of_atoms": 0.012, "formation_energy_eV_per_atom": -0.047, "structure_is_from": "the Materials Project"}], "energy_above_that_mixture_meV_per_atom": 365}, "measured": ["Measured at 250 K: a = 4.114 Å, b = 9.071 Å, c = 24.338 Å and β = 98.11° (CrystEngComm, 2014; COD 7218667). The relaxed volume is 4.9% smaller. In the measured cell, the relaxed fractional coordinates put every atom but H within 0.22 Å of its measured place, and every H within 0.34 Å. A measured place of H is often rough, above all where it was found with X-rays, which hardly see H and put it too near the atom that it is bonded to. One C atom's 3 nearest C in the measured crystal lie at a mean of 1.39 Å, and in the relaxed one the same atoms lie at a mean of 1.42 Å. Either the calculation or the measurement may be at fault, since published coordinates are often much less sure than the cell."], "notes_on_the_results": {"notes": ["DFT reaches this structure both by itself and after a learned potential has taken the relaxation's first steps. No distortion of lower symmetry was looked for, except any that an order of spins or orbitals brings, so the crystal may be unstable against one.", "The strongest bonds, judged by their lengths, form separate C₁₀H₈N₂ and C₆I₃F₃ groups, and the shortest contact between those is H–H at 2.45 Å. That joins two of one kind of part, and not parts of different kinds. Between atoms other than H it is N–I at 2.77 Å.", "No moments survive from a start with parallel spins.", "The band gap is indirect, from the zone-boundary point k = (0, 0.5, 0) to the zone-boundary point k = (0.5, 0, 0). The least direct gap lies at the zone-boundary point k = (0, 0.5, 0). Here k is in the reciprocal axes of the conventional cell."]}, "run_times": {"relaxation_and_ground_state": ["The learned potential PET-MAD, first guess at the structure, which DFT may not use (64 atoms): 52 s on 4 vCPUs (AMD EPYC).", "r²SCAN+rVV10 single point, 3 runs (64 atoms): from 12 s (15 k-points) to 41 s (12 k-points, spin-polarised) on 16 vCPUs (Intel Xeon), summing to 88 s.", "r²SCAN+rVV10 relaxation, 4 runs (64 atoms): from 22 s (18 k-points, 2 steps) to 63 s (54 k-points, 2 steps) on 16 vCPUs (Intel Xeon), summing to 3.0 min.", "r²SCAN+rVV10 single point with band energies, 2 runs (64 atoms, 18 k-points): 54 s (bands at 41 k-points) and 55 s (bands at 15 k-points) on 16 vCPUs (Intel Xeon).", "r²SCAN+rVV10+SOC single point with band energies (64 atoms, 15 k-points, bands at 14 k-points): 96 s on 16 vCPUs (Intel Xeon).", "Together these used 2.2 vCPU-hours."]}}